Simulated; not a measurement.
{"formula": "Na3TlCl4", "space_group": "Pmmm", "property": "refractive index and optical absorption", "method": {"name": "r²SCAN+rVV10 by independent particles, moved to HSE06's gap, without excitons, local fields, phonons or spin–orbit coupling", "program": "dft", "known_error": "In our tests on 54 crystals with direct gaps over 1.2 eV, it missed the refractive index measured below the gap by 3% on average, while Abbe numbers were about a quarter too high, and absorption near the edge was often only half the measured."}, "notes": ["If p, d or f levels of Tl form a band edge, spin–orbit coupling mixes them, which can brighten a weak or forbidden transition, though not one that parity forbids, and can shrink the spread between polarisations.", "The onsets share the error of HSE06's gap. In our tests on ten halides of Tl or Pb, HSE06 without spin–orbit coupling missed the measured gap by 0.3 eV on average, either way.", "In our tests on five halides of Tl or Pb, HSE06's gap with the coupling was 0.4 to 1.0 eV narrower than the measured one.", "Coordinates of k are in the reciprocal axes of the conventional cell.", "The remaining notes are on the crystal's structure and ground state.", "Without spin–orbit coupling, the gap in r²SCAN+rVV10 of a halide of Tl or Pb is typically about 10% too narrow.", "With spin–orbit coupling a gap in r²SCAN+rVV10 is usually too narrow, so it needn't be nearer the real one than the gap without."], "caution": "Some of these results are doubtful; see the notes after them.", "values": {"refractive_index_at_long_wavelengths": 1.77, "electronic_permittivity": 3.12, "refractive_index_at_589_nm": 1.81, "refractive_index_at_589_nm_by_polarisation": {"along a": 1.78, "along b": 1.86, "along c": 1.8}, "birefringence_at_long_wavelengths": 0.064, "birefringence_at_589_nm": 0.079, "abbe_number": 24, "onset_of_direct_absorption_at_1_per_μm_eV": 4.11, "onset_above_band_gap_eV": 0.42, "onset_of_direct_absorption_at_10_per_μm_eV": 4.49, "direct_absorption_at_589_nm_per_μm": 0, "efficiency_of_an_ideal_solar_cell_0.5_μm_thick_by_direct_absorption_percent": 0.1}, "structure": {"cell": {"a": 4.017, "b": 5.92, "c": 8.369}, "sites": [["Na", "1a", 0, 0, 0], ["Na", "2t", 0.5, 0.5, 0.2385], ["Tl", "1c", 0, 0, 0.5], ["Cl", "1e", 0, 0.5, 0], ["Cl", "1g", 0, 0.5, 0.5], ["Cl", "2s", 0.5, 0, 0.218]], "relaxed_in": "r²SCAN+rVV10", "starting_structure": "a calculated one from the Alexandria database"}, "ground_state": {"method": "r²SCAN+rVV10", "program": "dft", "energy_above_hull_meV_per_atom": 56, "magnetic_order": "none"}, "notes_on_the_results": {"notes": ["Every transition is moved up by 0.51 eV, which makes the least direct gap 3.85 eV, as in HSE06. The band gap in HSE06 is 3.70 eV, and without phonons nothing is absorbed between the two.", "The transition across r²SCAN+rVV10's least direct gap, at the zone-boundary point k = (0.5, 0.5, 0), is weak: its Kane energy 2|p|²/m is 0.57 eV, as a mean over polarisations (1.7 along a, 0.00 along b and 0.00 along c). The first transition at that point whose mean Kane energy is 1 eV or more lies 1.19 eV higher.", "Some polarisation reaches 1 per μm at 3.89 eV, and at 4.74 eV all of them do, a spread of 0.85 eV. By axis, it is first reached at 3.89 eV along a, 4.31 eV along b and 4.74 eV along c.", "Up to 11 eV, the mean ε₂, smoothed by 0.1 eV, has peaks of 1.8 at 5.1 eV and 3.4 at 7.1 eV.", "Spin–orbit coupling, which is left out, narrows the least direct gap by 0.25 eV, and may move the onsets by as much."]}, "run_times": {"this_property": ["HSE06 single point with band energies (8 atoms, 32 k-points, bands at 2 k-points): 10 s on 16 vCPUs (Intel Xeon).", "r²SCAN+rVV10 single point with independent-particle optics (8 atoms, 96 k-points, 48-point k-mesh for the optics, 71 bands, k·p interpolation between the k-points): 35 s on 4 vCPUs (Intel Xeon).", "r²SCAN+rVV10 single point with independent-particle optics (8 atoms, 96 k-points, 1 k-point for the optics, 17 empty bands): 16 s on 4 vCPUs (Intel Xeon).", "Together these used 6.1 vCPU-minutes."]}}